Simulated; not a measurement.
{"formula": "Y3PdN", "space_group": "Cmcm", "property": "magnetic moments under pressure", "method": {"name": "r²SCAN, from cells of slightly less and more volume with the shape and atoms relaxed, at 0 K", "program": "dft", "known_error": "In our tests of r²SCAN on three strongly magnetic metals, the net moment's fall with pressure was within 12% of the measured one in two of them, but three times too small in YFe₂, and in 29 crystals whose d ln m/d ln V was 1 or more, another meta-GGA found no magnetic order in half, and typically differed by a factor of two in the rest."}, "notes": ["The remaining notes are on the crystal's structure and ground state.", "r²SCAN can give a metal moments that are too large, or that the real one lacks, and can choose the wrong order."], "structure": {"cell": {"a": 3.594, "b": 12.568, "c": 9.286}, "sites": [["Y", "4c", 0, 0.0609, 0.25], ["Y", "8f", 0, 0.3736, 0.0603], ["Pd", "4c", 0, 0.7469, 0.25], ["N", "4a", 0, 0, 0]], "relaxed_in": "r²SCAN", "starting_structure": "a calculated one from the Alexandria database"}, "values": {"log_moment_slope_with_log_volume": 0.7, "hydrostatic_bulk_modulus_GPa": 92.6}, "ground_state": {"method": "r²SCAN", "program": "dft", "energy_above_hull_meV_per_atom": 77, "magnetic_order": "ferromagnetic", "kind_of_order_is_decided_in_this_method": false}, "notes_on_the_results": {"notes": ["With 2% less and more volume (steps of 0.02 in ln V), and the shape and atoms relaxed, in the same magnetic order, the pressure changes by +1.93 and −1.78 GPa, which is a bulk modulus of 92.6 GPa. Each 1% of volume changes a by 0.30%, b by 0.32% and c by 0.39%.", "The integral of the spin density's size, which is 0.17 μB per atom, changes by −1.48% when squeezed and by +1.32% when stretched, so d ln m/d ln V is 0.70. The net moment changes by −0.003 and +0.004 μB per formula unit."]}, "run_times": {"this_property": ["r²SCAN relaxation in a fixed cell, 8 runs (10 atoms, 432 k-points, spin-polarised): from 30 s (2 steps) to 2.1 min (3 steps) on 16 vCPUs, summing to 8.2 min."]}}